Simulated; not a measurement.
{"formula": "YCoSn3", "space_group": "Cmmm", "property": "plasma frequency and Fermi velocity", "method": {"name": "r²SCAN", "program": "The DFT code and BoltzTraP2 26.3.1", "known_error": "In our tests on 28 metals, its plasma frequencies missed the measured ones by 13% in the median and were mostly too high, most of all in the magnets Fe and FeSn, at 1.7 and 2.6 times the measured."}, "notes": ["BoltzTraP2 interpolated the bands from 591 irreducible k-points. The sums over the Fermi surface are at 300 K, without spin–orbit coupling. The plasma frequency is Drude's, unscreened. All electrons are taken to have one mean free path λ, which isn't calculated. Correlations that make electrons heavier are left out.", "These are the figures of the magnetic order that is given, and can change much with that order.", "The remaining notes are on the crystal's structure and ground state.", "r²SCAN puts the magnetic metals Cr, Fe and Co too low in energy beside many of their compounds, so one that has been made can seem unstable, most of all where that element is among its competing phases. r²SCAN puts grey tin, the reference for Sn, about 0.1 eV per atom too far below white tin, the metal (against the real difference in Mehl et al., arXiv:2010.07168). So a metal's formation energy can be about 0.1 eV too high for each Sn atom, as our fit to measured intermetallics also finds, with a wide scatter. That changes its energy above the hull only where elemental Sn is a competing phase."], "caution": "The crystal's structure or ground state is in some doubt; see the notes after the results.", "structure": {"cell": {"a": 4.441, "b": 23.696, "c": 4.384}, "sites": [["Y", "4i", 0, 0.1682, 0], ["Co", "4j", 0, 0.389, 0.5], ["Sn", "4i", 0, 0.4393, 0], ["Sn", "4j", 0, 0.0613, 0.5], ["Sn", "4j", 0, 0.2873, 0.5]], "relaxed_in": "r²SCAN", "starting_structure": "a calculated one from the Alexandria database"}, "values": {"plasma_frequency_eV": 2.66, "rms_fermi_velocity_1e5_m_per_s": 3.35, "resistivity_times_mean_free_path_1e-16_ohm_m2": 25.3, "lowest_plasma_frequency_eV": 2.04, "highest_plasma_frequency_eV": 3.22, "resistivity_times_mean_free_path_along_best_axis_1e-16_ohm_m2": 17.4, "resistivity_times_mean_free_path_along_worst_axis_1e-16_ohm_m2": 39.5}, "ground_state": {"method": "r²SCAN", "program": "dft", "energy_above_hull_meV_per_atom": 61, "magnetic_order": "antiferromagnetic", "kind_of_order_is_decided_in_this_method": false}, "notes_on_the_results": {"notes": ["The plasma frequency is 3.22 eV along a, 2.59 along c and 2.04 along b, with a root mean square of 2.66. On their own k-mesh, these sums have 0.56 states per eV and atom at the Fermi level.", "The resistivity times λ is 17.4 × 10⁻¹⁶ Ω m² along a, 27.8 along c and 39.5 along b, with a harmonic mean of 25.3.", "The remaining notes are on the crystal's structure and ground state.", "The magnetic order is undecided, since the lowest states are too close to rank with confidence. DFT often gives a metal weak moments that the real one lacks, so this one's may not be real."]}, "run_times": {"this_property": ["r²SCAN single point with band energies, 8 runs (20 atoms, 240 k-points, spin-polarised): from 82 s (bands at 48 k-points) to 14 min (bands at 320 k-points) on 16 vCPUs (Intel Xeon), summing to 38 min.", "BoltzTraP2, band interpolation and Boltzmann transport, 4 runs (20 atoms, 20 bands): from 4 s (48 irreducible k-points) to 7 s (268 irreducible k-points) on 4 vCPUs, summing to 21 s.", "Together these used 10 vCPU-hours."]}}